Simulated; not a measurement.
{"formula": "MgGeTe2", "space_group": "R-3m", "property": "point defect", "of": {"defect": "interstitial Ge"}, "method": {"name": "r²SCAN+rVV10 supercell at one k-point, searched from several starting structures in PBEsol, corrected for its size, and set against HSE06's band edges", "program": "VASP 6.6.1, with our DFT code for the band edges and the permittivity, and pydefect 0.10.1 for the correction"}, "notes": ["Charges from +4 to 0 were calculated, in a supercell of 48 atoms whose images lie 11.1 Å apart. There, at one mean-value k-point, away from Γ, VASP relaxed 20 defect structures with PBEsol, and then, with r²SCAN+rVV10, the best at each charge that the defect held. A relaxation stops, often at its first step in the second functional, once it is predicted to gain under 4 meV more in the first or 8 meV in the second, and that gain is counted. One that runs out of steps may have up to 50 meV left. The size correction (after Kumagai and Oba) uses a static permittivity of 61 to over 200 by axis."], "caution": "Some of these results are doubtful; see the notes after them.", "structure": {"cell": {"a": 4.226, "c": 20.531}, "sites": [["Mg", "3a", 0, 0, 0], ["Ge", "3b", 0, 0, 0.5], ["Te", "6c", 0, 0, 0.2508]], "relaxed_in": "r²SCAN+rVV10", "starting_structure": "a calculated one from the Alexandria database"}, "values": {"host_band_gap_eV": 0.63, "stable_charges": [2, 1, 0], "further_charges_may_be_stable": true, "transition_levels": [{"charges": "+2/+1", "above_valence_band_eV": 0.62, "below_conduction_band_eV": 0.0, "kind": "shallow donor"}, {"charges": "+1/0", "above_valence_band_eV": 0.63, "below_conduction_band_eV": 0.0, "kind": "shallow donor"}], "formation_energy_with_fermi_level_at_valence_band_top_eV": {"+2": 0.37, "+1": 0.99, "0": 1.62}, "formation_energy_with_fermi_level_in_mid_gap_eV": 1.0, "growth_for_these_energies": {"favours_the_defect": "most", "chemical_potentials_from_elements_at_0_K_eV": {"Ge": 0.0}, "in_equilibrium_with": ["the phases into which the crystal would decompose, in its place", "elemental Ge"]}, "opposite_growth": {"chemical_potentials_from_elements_at_0_K_eV": {"Ge": -0.05}, "in_equilibrium_with": ["the phases into which the crystal would decompose, in its place", "solid GeTe from Alexandria", "solid MgTe from the Materials Project", "solid MgTe₂ from the Materials Project"], "adds_to_formation_energy_eV": 0.05}}, "ground_state": {"method": "r²SCAN+rVV10", "program": "our DFT code", "energy_above_hull_meV_per_atom": 80, "magnetic_order": "none"}, "notes_on_the_results": {"notes": ["Aligned by the mean electrostatic potential, HSE06's valence-band top lies 0.19 eV below r²SCAN+rVV10's, and its conduction-band bottom 0.02 eV above r²SCAN+rVV10's, whose gap is 0.42 eV with the supercell's settings. These values leave out spin–orbit coupling, which narrows the ground state's gap by 0.07 eV. Unless it is said below, a deep level stays put while those edges move, so its depth changes by that edge's shift.", "The level (+2/+1) is shallow: no deeper state of its electron was found by a search that began in PBEsol, and a hydrogen-like model with a calculated band mass of 0.21 free-electron masses binds it by under 0.01 eV. The level (+1/0) is shallow: no deeper state of its electron was found by a search that began in PBEsol, and a hydrogen-like model with a calculated band mass of 0.21 free-electron masses binds it by under 0.01 eV.", "At a charge of +2, it has 5 Te at 2.74 to 3.20 Å and 1 Mg at 2.99 Å, and one Mg atom has moved 2.7 Å away from it.", "These energies put the crystal 80 meV per atom above its competing phases of other formulas, so it is taken as level with them, which narrows the chemical potentials' range or fixes them.", "No run was made at a negative charge, since the search stops where PBEsol shows no level of the defect's own for more electrons, so such a state isn't ruled out.", "With the Fermi level at the valence-band top, the formation energy is 1.41 eV at a charge of +4 and 1.60 eV at +3. By these runs those charges are never stable, and in a larger cell the defect may not keep them.", "No growth is in equilibrium with so unstable a crystal. Its own atoms' chemical potentials are on average 0.08 eV higher than those that are used, and one element's may be many times that, which would shift the formation energies, but not the levels.", "Only its likeliest places were calculated, so a lower one may have been missed. At a charge of +2 it has pushed one Mg so far that it may have taken that atom's site, and left that atom as the interstitial. The two may then cost less apart. Only the nearest neighbours are listed, so longer bonds may be left out.", "The remaining notes are on the crystal's structure and ground state.", "In r²SCAN+rVV10, a gap as narrow as this crystal's is often half the real one, or less."], "on_the_method": {"known_error": "This sort of defect wasn't checked systematically, but donors' levels deeper than 0.1 eV were 0.4 eV from measured ones on average, and anion vacancies' 0.6 eV; formation energies were 0.5 eV off for Schottky and Frenkel pairs, nearly all in halides, and a like calculation of neutral oxygen vacancies was 0.8 eV off."}}, "run_times": {"this_property": ["Our DFT code, r²SCAN single point, 2 runs (4 atoms): 5 s (108 k-points) and 5 s (392 k-points) on 4 vCPUs (AMD EPYC).", "Our DFT code, r²SCAN single point with band energies, 5 runs (4 atoms): from 5 s (242 k-points, bands at 19 k-points) to 9 s (242 k-points, bands at 150 k-points) on 4 vCPUs, summing to 33 s.", "Our DFT code, HSE06 single point with band energies (4 atoms, 196 k-points, bands at 7 k-points): 70 s on 16 vCPUs (Intel Xeon).", "Our DFT code, r²SCAN DFPT Γ-point phonons, permittivity and Born charges with their ground state (4 atoms, 196 k-points, 784-point k-mesh for the density and further k-points of its own for the field's response): 92 s on 4 vCPUs (Intel Xeon).", "Our DFT code, r²SCAN DFPT Γ-point phonons with their ground state (4 atoms, 500 k-points): 17 s on 16 vCPUs (Intel Xeon).", "pydefect, finite-size charge corrections, 18 runs: 2 to 3 s each on 4 vCPUs (AMD EPYC), summing to 43 s.", "Its runs, timed or not, include those on the perfect crystal, and any on an element, but not those behind its hull of competing phases."]}}